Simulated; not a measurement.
{"formula": "SrCaAg2", "space_group": "P4/mmm", "property": "plasma frequency and Fermi velocity", "method": {"name": "r²SCAN", "program": "The DFT code and BoltzTraP2 26.3.1", "known_error": "In our tests on 28 metals, its plasma frequencies missed the measured ones by 13% in the median and were mostly too high, most of all in the magnets Fe and FeSn, at 1.7 and 2.6 times the measured."}, "notes": ["BoltzTraP2 interpolated the bands from 1105 irreducible k-points. The sums over the Fermi surface are at 300 K, without spin–orbit coupling. The plasma frequency is Drude's, unscreened. All electrons are taken to have one mean free path λ, which isn't calculated. Correlations that make electrons heavier are left out."], "structure": {"cell": {"a": 3.815, "c": 7.501}, "sites": [["Sr", "1a", 0, 0, 0], ["Ca", "1b", 0, 0, 0.5], ["Ag", "2h", 0.5, 0.5, 0.2802]], "relaxed_in": "r²SCAN", "starting_structure": "a calculated one from the Alexandria database"}, "values": {"plasma_frequency_eV": 5.62, "rms_fermi_velocity_1e5_m_per_s": 6.61, "resistivity_times_mean_free_path_1e-16_ohm_m2": 11.3, "lowest_plasma_frequency_eV": 5.59, "highest_plasma_frequency_eV": 5.68, "resistivity_times_mean_free_path_along_best_axis_1e-16_ohm_m2": 11.2, "resistivity_times_mean_free_path_along_worst_axis_1e-16_ohm_m2": 11.5}, "ground_state": {"method": "r²SCAN", "program": "dft", "energy_above_hull_meV_per_atom": 45, "magnetic_order": "none"}, "notes_on_the_results": {"notes": ["The plasma frequency is 5.59 eV in the ab plane and 5.68 along c, with a root mean square of 5.62. On their own k-mesh, these sums have 0.75 states per eV and atom at the Fermi level.", "The resistivity times λ is 11.2 × 10⁻¹⁶ Ω m² in the ab plane and 11.5 along c, with a harmonic mean of 11.3.", "The remaining notes are on the crystal's structure and ground state.", "Another structure of this formula, one from Alexandria in space group Amm2, lies 33 meV per atom below the crystal."]}, "run_times": {"this_property": ["r²SCAN single point with band energies, 6 runs (4 atoms, 400 k-points): from 12 s (bands at 175 k-points) to 29 s (bands at 320 k-points) on 4 vCPUs, summing to 1.9 min.", "r²SCAN single point with band energies (4 atoms, 400 k-points, bands at 1,105 k-points): 16 s on 16 vCPUs (Intel Xeon).", "BoltzTraP2, band interpolation and Boltzmann transport, 4 runs (4 atoms): from 10 s (4 bands, 75 irreducible k-points) to 18 s (5 bands, 1,105 irreducible k-points) on 4 vCPUs (Intel Xeon), summing to 52 s.", "Together these used 15 vCPU-minutes."]}}